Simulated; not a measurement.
{"formula": "Ba2InBiP", "space_group": "P2_1/m", "property": "relaxed structure and formation energy", "method": {"name": "r²SCAN+rVV10", "program": "dft"}, "notes": ["A learned potential took the relaxation's first steps, and DFT finished it. No distortion of lower symmetry was looked for, except any that an order of spins or orbitals brings, so the crystal may be unstable against one.", "The values with spin–orbit coupling rest on a further run, with no atom moved. All the others leave it out.", "The hull is built from a list of measured and predicted phases of these elements, in the same method. Most of those were relaxed by a learned potential and then loosely by DFT, which in a few left the potential's cell as it was.", "Without spin–orbit coupling, which lowers free atoms of Tl, Pb, Bi and Po, the cohesive energy is too high.", "The states at the Fermi level are averaged over about 0.1 eV.", "A label such as Ba1 counts that element's sites, in the structure's order.", "The formation energy is relative to bcc Ba, fcc In, rhombohedral Bi and black P (measured enthalpies usually start from red P or else from white P, which lies higher).", "Our list of phases has no other structure of this formula, so none was compared."], "values": {"formation_energy_eV_per_atom": -0.943, "energy_above_hull_meV_per_atom": 83, "cohesive_energy_eV_per_atom": 3.58, "band_gap_eV": 0.0, "states_at_fermi_level_per_eV_per_atom": 0.51, "unenhanced_sommerfeld_coefficient_mJ_per_K2_per_mol_of_atoms": 1.2, "density_g_per_cm3": 5.59, "volume_Å3_per_atom": 37.39, "magnetic_order": "none", "formation_energy_with_spin_orbit_eV_per_atom": -0.94, "band_gap_with_spin_orbit_eV": 0.0, "states_at_fermi_level_with_spin_orbit_per_eV_per_atom": 0.57, "dimensions_of_bonding": 3, "is_polar": false, "nearest_neighbours_Å": {"In–P": 2.49, "In–Bi": 2.92, "Ba–P": 3.06}, "neighbours": {"Ba1": "2 P at 3.15 Å (96° apart) and 3 Bi (2 at 3.76 and 1 at 3.81 Å) [1 more Bi at 4.29 Å]", "Ba2": "3 P (1 at 3.06 and 2 at 3.30 Å), 3 In (1 at 3.54 and 2 at 3.66 Å) and 2 Bi at 4.05 Å [1 more Bi at 4.40 Å]", "In": "1 P at 2.49 Å and 2 Bi at 2.92 Å", "Bi": "2 In at 2.92 Å (107° apart) and 5 Ba (2 at 3.76, 1 at 3.81 and 2 at 4.05 Å) [2 more Ba at 4.29 to 4.40 Å]", "P": "1 In at 2.49 Å and 5 Ba (1 at 3.06, 2 at 3.15 and 2 at 3.30 Å) [PInBa₅ octahedron, angles 77 to 105°]"}, "lowest_mixture_of_other_formulas": [{"formula": "Ba3InBi3", "space_group": "Pnma", "share_of_atoms": 0.467, "formation_energy_eV_per_atom": -0.997, "structure_is_by_analogy": true}, {"formula": "BaInP", "space_group": "Pnma", "share_of_atoms": 0.3, "formation_energy_eV_per_atom": -0.967, "structure_is_from": "Alexandria"}, {"formula": "Ba3InP3", "space_group": "Pnma", "share_of_atoms": 0.233, "formation_energy_eV_per_atom": -1.162, "structure_is_by_analogy": true}], "energy_above_that_mixture_meV_per_atom": 83}, "structure": {"cell": {"a": 7.971, "b": 4.703, "c": 10.47, "beta": 107.73}, "sites": [["Ba", "2e", 0.2094, 0.25, 0.389], ["Ba", "2e", 0.2253, 0.25, 0.9779], ["In", "2e", 0.5086, 0.25, 0.7754], ["Bi", "2e", 0.7119, 0.25, 0.3186], ["P", "2e", 0.833, 0.25, 0.8192]], "relaxed_in": "r²SCAN+rVV10", "before_relaxation": {"source": "a calculated one from the Alexandria database", "space_group": "P2_1/m", "cell": {"a": 8.091, "b": 4.785, "c": 10.551, "beta": 107.85}, "sites": [["Ba", "2e", 0.2101, 0.25, 0.3865], ["Ba", "2e", 0.222, 0.25, 0.9771], ["In", "2e", 0.5071, 0.25, 0.7758], ["Bi", "2e", 0.7135, 0.25, 0.3177], ["P", "2e", 0.8309, 0.25, 0.8203]]}}, "notes_on_the_results": {"notes": ["Through its 2 P, Ba1 shares an edge with 1 Ba, and corners with 6 Ba (Ba–P–Ba 96 to 166°). Through its 3 P, Ba2 shares edges with 3 Ba, and corners with 6 Ba (Ba–P–Ba 91 to 166°). That count leaves out In and Bi.", "No moments survive from a start with parallel spins."], "on_the_method": {"known_error": "On compounds with a large volume per atom in our tests, it missed measured formation enthalpies by 0.06 eV per atom and volumes by 1.7% on average. Its competing phases and elements may have used any of our builds. Put on one zero, their energies agreed within 0.13 meV per atom in nine of ten, but about one magnetic run in fifty ended in another state."}}, "run_times": {"relaxation_and_ground_state": ["The learned potential PET-MAD, first guess at the structure, which DFT may not use (10 atoms): 13 s on 4 vCPUs (AMD EPYC).", "r²SCAN+rVV10 single point, 2 runs (10 atoms): 12 s (96 k-points, light settings) and 32 s (24 k-points, spin-polarised) on 4 vCPUs (AMD EPYC).", "r²SCAN+rVV10 single point (10 atoms, 96 k-points, spin-polarised, light settings): 10 s on 16 vCPUs (AMD EPYC).", "r²SCAN+rVV10 relaxation, 2 runs (10 atoms): 21 s (96 k-points, 8 steps) and 24 s (240 k-points, 5 steps) on 16 vCPUs (AMD EPYC).", "r²SCAN+rVV10 single point with band energies (10 atoms, 120 k-points, bands at 198 k-points): 23 s on 16 vCPUs (AMD EPYC).", "r²SCAN+rVV10 single point with density of states (10 atoms, 48 k-points, 384-point k-mesh for the density of states): 15 s on 16 vCPUs (AMD EPYC).", "r²SCAN+rVV10+SOC single point with density of states (10 atoms, 48 k-points, 384-point k-mesh for the density of states): 35 s on 16 vCPUs (AMD EPYC).", "Together these used 38 vCPU-minutes."]}}